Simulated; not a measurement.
{"formula": "YCu7O12", "space_group": "Im-3", "property": "electric field gradients and quadrupole couplings", "method": {"name": "r²SCAN", "program": "dft", "known_error": "In our tests on 74 crystals, none a known magnet or with a U, 83 quadrupole couplings lay typically 10% from the measured ones, but small ones can be far off, and in four salts with nearly degenerate d orbitals Fe's Mössbauer splittings were mostly 1.6 to 3 times too large."}, "notes": ["The gradients are for atoms at rest. Vzz is the tensor's principal value of largest size. A coupling is the size of eQVzz/h, for the isotope's tabulated quadrupole moment Q (Stone, IAEA, INDC(NDS)-0833, 2021). A site's number counts its element's sites in the structure's order.", "The gradients are those of the magnetic state, whose order, uneven filling of the orbitals or slight distortion can give a site a gradient or an asymmetry that the structure's symmetry forbids. Where it makes a site's atoms differ, the largest is given. An NQR line leaves out the hyperfine field of that order, which would split it.", "The remaining notes are on the crystal's structure and ground state.", "r²SCAN can choose the wrong magnetic order, or give one to a crystal that really has none."], "caution": "The crystal's structure or ground state is in some doubt; see the notes after the results.", "values": {"sites": {"Y": {"Vzz_1e21_V_per_m2": 0.0}, "Cu1": {"Vzz_1e21_V_per_m2": -11.7, "asymmetry": 0.25, "Vzz_axis": "along ⟨100⟩", "isotope": "63Cu", "quadrupole_coupling_size_MHz": 62.0, "highest_NQR_line_MHz": 31.3}, "Cu2": {"Vzz_1e21_V_per_m2": -0.65, "asymmetry": 0.0, "Vzz_axis": "along ⟨111⟩", "isotope": "63Cu", "quadrupole_coupling_size_MHz": 3.43, "highest_NQR_line_MHz": 1.72}, "O": {"Vzz_1e21_V_per_m2": -13.4, "asymmetry": 0.12, "isotope": "17O", "quadrupole_coupling_size_MHz": 8.31, "highest_NQR_line_MHz": 2.48}}}, "structure": {"cell": {"a": 7.226}, "sites": [["Y", "2a", 0, 0, 0], ["Cu", "6b", 0, 0.5, 0.5], ["Cu", "8c", 0.25, 0.25, 0.25], ["O", "24g", 0, 0.1691, 0.3075]], "relaxed_in": "r²SCAN", "starting_structure": "a calculated one from the Materials Project"}, "ground_state": {"method": "r²SCAN", "program": "dft", "energy_above_hull_meV_per_atom": 24, "magnetic_order": "antiferromagnetic"}, "notes_on_the_results": {"notes": ["By Löwdin's projections, Cu1's d orbitals hold 9.15 electrons, and dxy + dx²−y² − (dxz + dyz)/2 − dz² is −0.67, with z along the axis of Vzz; Cu2's d orbitals hold 9.03 electrons, and dxy + dx²−y² − (dxz + dyz)/2 − dz² is −0.01, with z along the axis of Vzz. These counts move charge from anions to cations, so they compare only between sites with like neighbours, and to about 0.03 electron. A positive imbalance makes Vzz more positive, but uneven p orbitals, which aren't counted, often outweigh it.", "The remaining notes are on the crystal's structure and ground state.", "Without a U, the gap in r²SCAN of a compound with moments on an open d shell can be several times too narrow."]}, "run_times": {"this_property": ["r²SCAN single point with electric field gradients (40 atoms, 5×5×5 k-mesh, spin-polarised): 22 s on 16 vCPUs (AMD EPYC).", "r²SCAN single point (40 atoms, 5×5×5 k-mesh, spin-polarised): 36 s on 16 vCPUs (AMD EPYC).", "Together these used 15 vCPU-minutes."]}}